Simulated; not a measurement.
{"property": "adsorption energy", "adsorbate": "Si2H6", "adsorbate_name": "disilane", "adsorbate_formula": "H6Si2", "surface": "Ru(0001), with a quarter layer of O in hcp hollows (2×2)", "series": ["Adsorption of Si2H6 on metals with adsorbed O, changing the metal, with its usual cover of O", "Adsorption of Si2H6 on the metals, nitrides and oxides that meet in selective deposition, changing the surface", "Adsorption of Si2H6 on Ru(0001), changing how the surface is ended"], "definition": "The energy of the slab with one adsorbate, less those of the relaxed clean slab and the free adsorbate, so that a negative one means binding. It has no zero-point, thermal or spin–orbit term.", "method": "Plane-wave PAW DFT, with a dipole correction and Gaussian smearing of 0.2 eV, extrapolated to none. r²SCAN+rVV10 relaxed the slabs at a cutoff of 570 eV with a shifted 2×2 mesh, and their energies are single points with a shifted 3×3 mesh. rev-vdW-DF2, vdW-DF2 and RPBE each relaxed the lowest structure and its references again, with no search of its own (so a looser form may be lower in it) and with the slab scaled to its own lattice, at 510 eV (570 for vdW-DF2). The free adsorbate is in a box, at Γ with 0.01 eV of smearing. The DFT code's cutoffs are the middle of a smooth edge, and its single points have its search for lower electronic states. The slab's runs have no spin.", "slab": "The slab was cut from the bulk crystal, with 4 atomic layers. The lowest 2 are held at the bulk's places. Its cell has 64 Ru and 4 O, and one adsorbate on one side, which is 0.99 per nm².", "search": "The learned potential PET-MAD with D3 and another learned potential proposed poses from 240 starts and 48 further moves. DFT took a few steps in 15 trials, and went on to relax 9. The search was for the whole molecule, and didn't look for its reactions, whose products may lie much lower. Starts were put in contact, so a barrier may lie between the gas and a structure here.", "known_errors": "This sort of face wasn't checked against measurements. On others r²SCAN+rVV10 mostly bound small adsorbates too strongly, with mean errors of 23% for atoms, radicals and CO on bare metals, 31% for other molecules there and 41% on bare conducting compounds. Against the RPA on its own structures, on Cu, Ru, Mo and TiN, r²SCAN+rVV10 bound molecules more strongly by 0.42 eV on average (44%, in 38 cases), and atoms and radicals by 0.45 eV (12%, in 17). rev-vdW-DF2 did so by 21% and 13%. In 70 random cases, two searches that were at least as thorough as this one differed by over 0.05 eV in five (by up to 1.2 eV, or about 50%), and in a sixth only one of them found a minimum with the molecule whole. So a lower structure is missed in a few per cent or more. In 25 cases, 1.3 to 2 times the area moved the energy by 0.02 eV on average (1%), and 0.19 at most. On ten metallic faces two more held layers moved CO's and O's energies by 0.06 eV on average (2%), and by 0.13 at most.", "outcome": "No start stayed whole when DFT relaxed it, even one that began with no bond to the surface, so there is no value for the whole adsorbate. The rest is for the lowest product of those starts or of the same at other sites, which needn't be the lowest that there is.", "energy_of_that_product_eV": {"r²SCAN+rVV10": -5.71, "rev-vdW-DF2": -5.36, "vdW-DF2": -3.12, "RPBE": null}, "why_null": {"RPBE": "It didn't keep this form in that functional. It is split into 2 × SiH (bonded to the surface's O and Ru) and 4 × H (bonded to the surface's Ru). Within the adsorbate 4 Si–H and 1 Si–Si bonds opened. Within the slab 2 Ru–O bonds opened."}, "agreement": "The 3 functionals agree on the sign. They span 2.59 eV, or 45% of r²SCAN+rVV10's value.", "in_r²SCAN+rVV10": {"geometry": {"about": "A bond here is a distance within 0.4 Å of the sum of two covalent radii, or 0.3 Å with H.", "binding": "It is split into 2 × SiH2 (bonded to the surface's O and Ru) and 2 × H (bonded to the surface's Ru). Within the adsorbate 2 Si–H and 1 Si–Si bonds opened. Within the slab 2 Ru–O bonds opened.", "bonds_to_the_surface": {"adsorbate Si (which had bonds to 3 H and 1 Si) to surface Ru (which had 1 O among its neighbours)": {"ang": [2.36, 2.37, 2.72, 2.72], "bond_index_ICOBI": [0.47, 0.46, 0.13, 0.13]}, "adsorbate Si (which had bonds to 3 H and 1 Si) to surface Ru": {"ang": [2.42, 2.42], "bond_index_ICOBI": [0.42, 0.41]}, "adsorbate H (which had bonds to 1 Si) to surface Ru (which had 1 O among its neighbours)": {"ang": [1.66, 1.66], "bond_index_ICOBI": [0.4, 0.4]}, "adsorbate H (which had bonds to 1 Si) to surface Ru": {"ang": [1.68, 1.68], "bond_index_ICOBI": [0.37, 0.36]}, "adsorbate Si (which had bonds to 3 H and 1 Si) to surface O (which had bonds to 3 Ru)": {"ang": [1.71, 1.71], "bond_index_ICOBI": [0.65, 0.65]}}, "height_of_its_lowest_Si_over_the_outermost_O_ang": 0.49, "its_most_changed_bonds_free_and_adsorbed_ang": {"Si–H": [[1.485, 1.792], [1.485, 1.786], [1.485, 1.479], [1.485, 1.479]]}, "largest_move_in_the_slab_but_for_H_ang": {"O": 1.66}, "shortest_distance_to_its_periodic_images_ang": 5.3}, "rVV10's_term_within_the_whole_eV": -0.57, "bader_charges_e": {"warning": "Some basins in these runs were ill defined or lay off the nuclei, so these charges are less sure than usual.", "net_on_the_adsorbate's_atoms": 1.81, "at_its_closest_bonds_before_and_after": {"adsorbate H (which had bonds to 1 Si)": [-0.68, -0.27], "surface Ru": [-0.01, -0.08], "surface O (which had bonds to 3 Ru)": [-0.93, -1.61], "adsorbate Si (which had bonds to 3 H and 1 Si)": [2.05, 2.24]}}, "dipole_of_the_free_adsorbate_debye": 0.0, "work_function_clean_and_covered_eV": [5.29, 4.9], "d_band_centre_of_the_clean_site_from_the_fermi_level_eV": {"Ru": -1.81}, "other_relaxed_structures": [{"binding": "It is split into H4Si2 (bonded to the surface's Ru) and 2 × H (bonded to the surface's Ru). Within the adsorbate 2 Si–H bonds opened.", "energy_from_the_same_zero_eV": -3.08}], "structure": {"about": "In Å, from the slab's nearest atom, with z along the outward normal.", "cell_ang": [[10.788, 0.0, 0.0], [-5.394, 9.343, 0.0], [0.0, 0.0, 28.0]], "adsorbate": ["Si 2.91 1.42 1.89", "H 4.12 2.72 1.64", "H 3.47 1.12 3.22", "H 2.60 -0.41 1.60", "Si -0.17 1.41 1.89", "H -1.37 2.72 1.64", "H -0.74 1.11 3.22", "H 0.15 -0.43 1.59"], "nearest_atoms_of_the_slab": ["Ru 0.00 0.00 0.00", "Ru 2.74 0.00 0.00", "Ru 4.04 2.41 -0.01", "Ru -1.30 2.41 -0.01", "O 1.37 2.07 2.22", "Ru 1.37 2.47 -0.09", "Ru 1.37 -2.25 -0.12", "Ru -1.35 -2.20 -0.04", "Ru 4.08 -2.20 -0.04", "O 4.07 5.53 1.11", "O -1.32 5.53 1.11", "Ru 5.50 4.68 -0.01", "Ru -2.75 4.69 -0.01", "Ru 0.10 4.71 -0.03", "Ru 2.64 4.72 -0.03", "Ru 6.76 2.48 -0.01", "Ru 5.37 0.00 -0.02", "Ru -2.63 0.00 -0.02", "O 6.77 0.83 1.13"]}}, "as_the_other_functionals_relaxed_it": {"rev-vdW-DF2": {"lattice_longer_by_percent": 0.5, "bond_from_its_Si_to_Ru_ang": 2.36}, "vdW-DF2": {"lattice_longer_by_percent": 3.6, "bond_from_its_Si_to_Ru_ang": 2.41}}, "orbital_levels_from_the_vacuum_eV": {"about": "An empty level within 1.2 eV of the vacuum is left out.", "r²SCAN+rVV10": {"free_adsorbate": {"highest_filled": -7.5}}}, "runs_below": "They are those on the slab with its adsorbate, and any that ran out of memory. The references' had like inputs, and are left out with their warnings. The first steps were stopped after six on purpose, which the DFT code can call a failure.", "run_times": ["relaxations with a learned potential, and not DFT (76 atoms): 34 s on one shared H100.", "search for poses with the learned potential PET-MAD-S 1.6.0 and D3 (76 atoms): 949 s on 16 vCPUs (AMD EPYC).", "r²SCAN+rVV10 first steps from several poses in the DFT code, 5 runs (76 atoms): 270 to 1,193 s each on 8 vCPUs (AMD EPYC).", "r²SCAN+rVV10 relaxation, 9 runs (76 atoms): 187 to 919 s each on 8 vCPUs (AMD EPYC).", "r²SCAN+rVV10 single point, 2 runs (76 atoms): 375 to 819 s each on 8 vCPUs (AMD EPYC).", "rev-vdW-DF2 relaxation (76 atoms): 325 s on 8 vCPUs (AMD EPYC).", "rev-vdW-DF2 single point (76 atoms): 115 s on 8 vCPUs (AMD EPYC).", "vdW-DF2 relaxation (76 atoms): 555 s on 8 vCPUs (AMD EPYC).", "vdW-DF2 single point (76 atoms): 129 s on 8 vCPUs (AMD EPYC).", "RPBE relaxation (76 atoms): 147 s on 8 vCPUs (AMD EPYC).", "RPBE single point (76 atoms): 122 s on 8 vCPUs (AMD EPYC)."]}